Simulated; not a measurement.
{"formula": "Sr2CuRuO6", "space_group": "I4/m", "property": "magnetic ordering temperature, exchange couplings and magnons", "method": {"name": "r²SCAN linear response, with a classical Monte Carlo", "program": "The DFT code and UppASD 6.0.2"}, "notes": ["These values belong to the calculated collinear order, which may well not be the real one, and another order would have others.", "The spins are turned slightly, with all the electrons free to relax, and the energy is mapped on E = −Σ J e·e over pairs of unit vectors, so a positive J favours parallel spins.", "The response leaves out the U with which the crystal was relaxed.", "The Curie–Weiss temperature is much rougher than an ordering temperature, and can have the wrong sign where couplings compete.", "A coupling's neighbours are the number of such pairs that an atom of its first site has, on average.", "An element's sites are numbered as they come in the structure.", "The remaining notes are on the crystal's structure and ground state.", "r²SCAN+U can choose the wrong magnetic order, or give one to a crystal that really has none.", "With a U, an order of the d orbitals can distort a crystal far more than it really does."], "caution": "Some of these results are doubtful; see the notes after them.", "structure": {"cell": {"a": 5.344, "c": 8.506}, "sites": [["Sr", "4d", 0, 0.5, 0.25], ["Cu", "2a", 0, 0, 0], ["Ru", "2b", 0, 0, 0.5], ["O", "4e", 0, 0, 0.2728], ["O", "8h", 0.1992, 0.3076, 0]], "relaxed_in": "r²SCAN+U (U = 3 eV on Cu)", "starting_structure": "a calculated one from the Open Quantum Materials Database"}, "values": {"curie_temperature_K": null, "mean_field_temperature_K": 108, "curie_weiss_temperature_K": 42, "model_keeps_the_order": true, "magnon_bandwidth_meV": null, "mean_spins_with_what_they_induce_μB": {"Cu": 1.05, "Ru": 2.06}, "chief_couplings": [{"pair": "Cu–Ru", "distance_Å": 3.78, "neighbours": 4, "spins": "opposed", "J_meV": -4.75}, {"pair": "Cu–Ru", "distance_Å": 4.25, "neighbours": 2, "spins": "opposed", "J_meV": 1.94}, {"pair": "Cu–Ru", "distance_Å": 8.45, "neighbours": 4, "spins": "opposed", "J_meV": 1.23}, {"pair": "Cu–Ru", "distance_Å": 8.45, "neighbours": 4, "spins": "opposed", "J_meV": 0.02}, {"pair": "Cu–Cu", "distance_Å": 5.34, "neighbours": 4, "spins": "parallel", "J_meV": 1.23}, {"pair": "Cu–Cu", "distance_Å": 8.51, "neighbours": 2, "spins": "parallel", "J_meV": 3.7}, {"pair": "Ru–Ru", "distance_Å": 5.69, "neighbours": 8, "spins": "parallel", "J_meV": 2.08}, {"pair": "Ru–Ru", "distance_Å": 7.56, "neighbours": 4, "spins": "parallel", "J_meV": 1.76}]}, "ground_state": {"method": "r²SCAN+U", "program": "dft", "energy_above_hull_meV_per_atom": 15, "magnetic_order": "ferrimagnetic"}, "notes_on_the_results": {"notes": ["An oxide or a halide without a gap is often a false metal, whose couplings can be far from the real crystal's.", "In this calculation it is a metal. The moment on O1 (0.10 μB) counts as induced, and not as a spin. Induced moments are by Hirshfeld's partitioning.", "All of one atom's couplings add up to: Cu +21.0, Ru +32.0 meV. In such a sum each counts as positive where it favours this order. The model fades them out between 12 and 24 Å, and each sum is of the faded ones, though the chief couplings are given whole. In the model, parallel spins lie 10 meV per spin above this order, with the structure held.", "This order isn't quite stable in the model, but cooling it in UppASD finds nothing that is lower by a thousandth of its energy. But the DFT code, with all the couplings that its k-mesh gives and none faded out, warned that the order is unstable. So it is doubtful that the order holds, though the model keeps it.", "In a classical Monte Carlo (UppASD) it orders at 72 K, against 108 K in mean field. In two directions or three the order has next to no stiffness against a slow twist, since its couplings are weak there, or cancel. The Monte Carlo's figure then rests on what little holds the order together, and on the shape of the sample that was simulated, so it isn't given as a value. Whether and where the real crystal orders would also depend on quantum fluctuations and on the anisotropy, which is left out. In a ferrimagnet the Curie–Weiss temperature describes only the susceptibility far above the transition, and says little about the transition itself.", "Since this order isn't stable in the model, it has no magnons.", "The response is on a k-mesh of 729 points, with a smearing of 0.1 eV.", "A metal's distant couplings converge slowly. In our test on 142 metals of up to 16 atoms, by the force theorem, a k-mesh 1.5 times as fine, with the couplings faded out by 36 Å, changed the mean-field temperature by a median 1%. It changed those stiffnesses and magnon speeds that we would give as values by a median 3%, and one in ten by over 14%, and it reversed the order's stability against small turns in 9 of the metals.", "The remaining notes are on the crystal's structure and ground state.", "The crystal's relaxation began in space group R-3 with 10 atoms in the primitive cell, and didn't keep that symmetry, though it ended within 0.03 Å of some that it had lacked.", "The Cu and Ru ions lie on a symmetry axis and, by a rough count from the net moment, may have their d level partly filled, and no run started from a Jahn–Teller distortion that alternates from ion to ion. So r²SCAN+U could have missed a gap that needs such a distortion, or an order of the orbitals or charges.", "The crystal comes out as a metal with its U, which suits insulators: a U favours moments, and an order of charges or orbitals that would open a gap can be missed.", "The ground state leaves out spin–orbit coupling, which is strong on Ru, and can change or remove the moments, and with them the order and any gap."]}, "run_times": {"this_property": ["r²SCAN single point (10 atoms, 5×5×5 k-mesh, spin-polarised, light settings): 13 s on 4 vCPUs (AMD EPYC).", "r²SCAN single point with exchange couplings (10 atoms, 9×9×9 k-mesh, spin-polarised): 4.7 min on 8 vCPUs (Intel Xeon).", "UppASD, classical Heisenberg Monte Carlo temperature scan with the model's ground state (2 spins and 954 couplings per cell, supercells of some thousands of spins): 7.0 min on 2 vCPUs (AMD EPYC).", "Together these used 53 vCPU-minutes."]}}